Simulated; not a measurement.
{"formula": "C15H18N2O3", "space_group": "P-1", "property": "spin–orbit splittings at the band edges", "method": {"name": "r²SCAN with spin–orbit coupling", "program": "dft", "known_error": "In our tests on 11 semiconductors with no atom heavier than tellurium, r²SCAN's split-off energies were typically 5% under the measured ones (in Carrier and Wei, arXiv:cond-mat/0403409), while its gaps are usually too narrow, and its spin splittings have had only one test against measurement (Sakano et al., arXiv:1205.3005)."}, "notes": ["The bands, and so the gap, were made self-consistent with spin–orbit coupling, with no atom moved.", "The crystal has an inversion, which with time reversal keeps every level twofold, so no band's spins are split.", "Coordinates of k are in the reciprocal axes of the conventional cell."], "caution": "The crystal's structure or ground state is in some doubt; see the notes after the results.", "structure": {"cell": {"a": 7.802, "b": 8.518, "c": 10.783, "alpha": 83.66, "beta": 74.15, "gamma": 66.53}, "sites": [["C", "2i", 0.0289, 0.2878, 0.4791], ["C", "2i", 0.0442, 0.8282, 0.3102], ["C", "2i", 0.0888, 0.6922, 0.396], ["C", "2i", 0.1161, 0.0194, 0.6542], ["C", "2i", 0.1872, 0.1374, 0.4407], ["C", "2i", 0.1926, 0.4002, 0.7727], ["C", "2i", 0.2319, 0.003, 0.5287], ["C", "2i", 0.2523, 0.3745, 0.9907], ["C", "2i", 0.3346, 0.7373, 0.1272], ["C", "2i", 0.3369, 0.3051, 0.8531], ["C", "2i", 0.3793, 0.1138, 0.8529], ["C", "2i", 0.3915, 0.3355, 0.0738], ["C", "2i", 0.4004, 0.7255, 0.9895], ["C", "2i", 0.4358, 0.7208, 0.5711], ["C", "2i", 0.477, 0.6631, 0.2068], ["H", "2i", -0.0002, 0.3923, 0.4107], ["H", "2i", 0.07, 0.8637, 0.11], ["H", "2i", 0.0552, 0.3862, 0.8143], ["H", "2i", 0.1469, 0.9182, 0.7248], ["H", "2i", 0.1386, 0.3298, 0.0428], ["H", "2i", 0.2047, 0.571, 0.3635], ["H", "2i", 0.1633, 0.5371, 0.7687], ["H", "2i", 0.1829, 0.5145, 0.988], ["H", "2i", 0.2784, 0.1244, 0.3435], ["H", "2i", 0.2471, 0.3492, 0.6747], ["H", "2i", 0.2503, 0.0901, 0.9042], ["H", "2i", 0.3179, 0.675, 0.6006], ["H", "2i", 0.413, 0.7164, 0.3039], ["H", "2i", 0.4231, 0.0666, 0.7544], ["H", "2i", 0.4637, 0.7543, 0.6564], ["H", "2i", 0.4345, 0.3789, 0.4826], ["H", "2i", 0.4945, 0.0388, 0.9002], ["H", "2i", 0.5122, 0.5244, 0.2143], ["O", "2i", 0.1045, 0.8286, 0.951], ["O", "2i", 0.3293, 0.3563, 0.1908], ["O", "2i", 0.3909, 0.8615, 0.4842], ["N", "2i", 0.1478, 0.8144, 0.1791], ["N", "2i", 0.2866, 0.7635, 0.9066]], "relaxed_in": "r²SCAN+rVV10", "starting_structure": "a measured one from the Crystallography Open Database"}, "values": {"r²SCAN_gap_without_the_coupling_eV": 1.59, "r²SCAN_gap_with_the_coupling_eV": 1.59, "valence_top_at": "zone-boundary point k = (0, 0, 0.5)", "conduction_bottom_at": "zone-boundary point k = (0, 0, 0.5)", "valence_spin_splitting_meV": 0, "valence_spin_splitting_coefficient_α_eV_Å": 0, "conduction_spin_splitting_meV": 0, "conduction_spin_splitting_coefficient_α_eV_Å": 0}, "ground_state": {"method": "r²SCAN+rVV10", "program": "dft", "energy_above_hull_meV_per_atom": 232, "magnetic_order": "none"}, "notes_on_the_results": {"notes": ["Without the coupling, neither edge is a threefold level that lies clear of the other bands, so no split-off energy is given.", "The remaining notes are on the crystal's structure and ground state.", "Its volume ends 8% smaller than in the measured structure from which it began. The calculation leaves out thermal and zero-point expansion.", "In our tests on crystals of molecules, so narrow a gap in r²SCAN+rVV10 was typically 25 to 40% narrower than HSE06's, which may itself be too narrow."]}, "run_times": {"this_property": ["r²SCAN single point, 2 runs (76 atoms): 12 s (18 k-points) and 52 s (75 k-points) on 16 vCPUs (Intel Xeon).", "r²SCAN single point with band energies, 2 runs (76 atoms, 18 k-points): 14 s (bands at 7 k-points) and 21 s (bands at 94 k-points) on 16 vCPUs.", "r²SCAN+SOC single point with band energies (76 atoms, 18 k-points, with a search for the band edges over many further k-points): 19 s on 16 vCPUs (AMD EPYC).", "Together these used 31 vCPU-minutes."]}}